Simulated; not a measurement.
{"formula": "GaGeAsSe", "space_group": "P3m1", "property": "Pockels effect", "method": {"name": "r²SCAN perturbation theory for χ⁽²⁾, the Raman tensors and the Born charges, and r²SCAN+rVV10 finite displacements for the vibrations at Γ, in a clamped cell at 0 K and at low optical frequency", "program": "The DFT code, with our own scripts for combining those by Veithen, Gonze and Ghosez's formula", "known_error": "In our tests on three crystals whose gaps in r²SCAN are under 1.5 eV, CdSe's r was 0.9 times the measured one, GaAs's 1.4 times, and CuCl's had the wrong sign."}, "notes": ["r is in Voigt's notation, with x along a and z along c. Symmetry gives the entries that aren't listed, and all change sign in the inverted crystal.", "Each largest value is over all polarisations of the light and directions of the field. The field's sense, which isn't given, is the one that makes r positive, and its parts' signs follow that.", "A field E changes the refractive index n by −n³rE/2.", "A direction in square brackets is a lattice vector's."], "caution": "The crystal's structure or ground state is in some doubt; see the notes after the results.", "values": {"largest_r_pm_per_V": 2.36, "largest_n3r_pm_per_V": 59.7, "largest_n3r_over_the_permittivity_along_the_field_pm_per_V": 6.32, "of_the_largest_r": {"light_polarised": "along [1 −1 1]", "field": "at θ = 45° from z and φ = −30° from x", "electrons_part_pm_per_V": 2.0, "ions_part_pm_per_V": 0.35, "clamped_permittivity_along_the_field": 9.91, "vibrations_that_give_most": [{"frequency_cm-1": 211, "part_pm_per_V": 0.47, "kinetic_energy": "52% on Ga and 47% on Se"}, {"frequency_cm-1": 263, "part_pm_per_V": -0.34, "kinetic_energy": "51% on Ge and 49% on As"}, {"frequency_cm-1": 136, "part_pm_per_V": 0.27, "kinetic_energy": "47% on Se, 36% on As and 11% on Ge"}]}, "of_the_largest_n3r": {"light_polarised": "at θ = 53° from z and φ = −30° from x", "field": "at θ = 52° from z and φ = −30° from x", "refractive_index": 2.984, "r_pm_per_V": 2.25, "electrons_part_pm_per_V": 1.99, "ions_part_pm_per_V": 0.25, "vibrations_that_give_most": [{"frequency_cm-1": 211, "part_pm_per_V": 0.55, "kinetic_energy": "52% on Ga and 47% on Se"}, {"frequency_cm-1": 263, "part_pm_per_V": -0.44, "kinetic_energy": "51% on Ge and 49% on As"}]}, "of_the_largest_n3r_over_the_permittivity": {"light_polarised": "at θ = 48° from z and φ = −30° from x", "field": "at θ = 28° from z and φ = −30° from x", "refractive_index": 2.945, "r_pm_per_V": 2.15, "electrons_part_pm_per_V": 1.85, "ions_part_pm_per_V": 0.3, "clamped_permittivity_along_the_field": 8.67, "vibrations_that_give_most": [{"frequency_cm-1": 211, "part_pm_per_V": 0.32, "kinetic_energy": "52% on Ga and 47% on Se"}, {"frequency_cm-1": 136, "part_pm_per_V": 0.28, "kinetic_energy": "47% on Se, 36% on As and 11% on Ge"}]}, "r_pm_per_V": {"r33": -2.12, "r51": -1.49, "r13": -0.98, "r22": -0.51}, "electrons_parts_pm_per_V": {"r33": -1.67, "r51": -1.21, "r13": -0.91, "r22": -0.69}, "ions_parts_pm_per_V": {"r33": -0.45, "r51": -0.28, "r13": -0.07, "r22": 0.18}, "refractive_indices_for_light_polarised": {"across c": 3.155, "along c": 2.739}}, "structure": {"cell": {"a": 3.777, "c": 7.911}, "sites": [["Ga", "1a", 0, 0, 0], ["Ge", "1a", 0, 0, 0.3064], ["As", "1b", "1/3", "2/3", 0.4479], ["Se", "1c", "2/3", "1/3", 0.857]], "relaxed_in": "r²SCAN+rVV10", "starting_structure": "a calculated one from the Alexandria database"}, "ground_state": {"method": "r²SCAN+rVV10", "program": "dft", "energy_above_hull_meV_per_atom": 29, "magnetic_order": "none"}, "notes_on_the_results": {"notes": ["The electrons' response keeps r²SCAN's own gap, which is about 1.3 eV on its k-mesh, though a mesh can miss the band edges. The cell is clamped, as above its acoustic resonances, so the part that a piezoelectric strain adds is left out.", "The remaining notes are on the crystal's structure and ground state.", "At its size, the gap in r²SCAN+rVV10 is typically 20 to 40% too narrow, by our tests, and can be under half the real one."]}, "run_times": {"this_property": ["r²SCAN DFPT Raman tensors and χ⁽²⁾ with their ground state (4 atoms, 108 k-points, 726-point k-mesh for the density and further k-points of its own for the field's response): 3.9 min on 16 vCPUs (Intel Xeon).", "r²SCAN+rVV10 finite-difference Γ-point phonons with their ground state (4 atoms, 243 k-points): 14 s on 16 vCPUs (AMD EPYC).", "r²SCAN DFPT permittivity and Born charges with their ground state (4 atoms, 243 k-points, 576-point k-mesh for the density and further k-points of its own for the field's response): 51 s on 4 vCPUs (AMD EPYC).", "Together these used 69 vCPU-minutes."]}}